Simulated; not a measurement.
{"material": "amorphous Lu₀.₆Y₀.₄O₁.₅ on GaN", "family": "amorphous insulators on GaN and silicon carbide", "design": {"channel": "GaN", "host": "Lu", "guest": "Y", "share": 0.4, "nitrogen": 0}, "what": "one periodic stack of partly crystallised Lu₀.₆Y₀.₄O₁.₅ and GaN(0001), with two interfaces", "formula": "Ga120Lu24Y16H18N120O69", "method": "Quenched from the melt with the learned potential PET-MAD, and partly relaxed in r²SCAN with the channel's inner planes held. The barriers use this stack's line-up, HSE06 edges for the channel, and dielectric-dependent PBE0 edges for the vibrating glass. The channel is two mirrored halves, whose backs are capped with hydrogen and face each other across a gap.", "check_against_measurements": {"summary": "Barriers for holes were compared with 18 photoemission values from three groups, mostly of simple oxides on GaN. A change of insulator within one group's values was 0.63 eV off, against 1.03 eV for predicting no change, but among the metal oxides alone it was hardly better than predicting no change. Barriers for electrons failed the same check (1.6 eV off, no better than no change), and oxynitrides, the interface's own dipole and the other properties are unchecked.", "properties": {"barrier for holes": {"bar": "missed, with an error in a change of 0.63 eV, where 0.5 was allowed and predicting no change gives 1.03", "least_change_taken_as_resolved": "0.65 eV"}}, "failed": {"barrier for electrons": "an error in a change of 1.63 eV, against a bar of 0.50 and 1.60 for predicting no change"}}, "known_limit": "Against 12 measured cases on GaN and SiC, ten of this method's conduction edges were within about 0.8 eV, as often high as low. MgO's was about 3 eV too low, and that of an oxide of Al and Ti 1.5 eV too high. So a change in the barrier for electrons between insulators was no better than predicting none.", "caveats": ["By our own rule, a cell is partly crystallised if its cations' strongest Bragg peak is over half a perfect crystal's. Glassy ones have 0.15 to 0.4 of it, and some lie between.", "The hybrid's gaps of these glasses can miss those of real films by about 2 eV either way. Silica's is 9.9 eV against a measured 8.9 (Afanas'ev and Stesmans, 2000), and MgO's barriers on GaN are 2.3 eV for holes and 0.1 for electrons, against a measured 1.2 and 2.8 (Supardan and colleagues, 2019)."], "caution": "Some of these results are doubtful; see the notes after them.", "quench_ps": 13.8, "partly_crystallised": true, "strongest_bragg_peak_of_the_cations": 0.503, "barriers_ev": {"electrons": 1.131, "holes": 1.394}, "r2scan_gap_at_one_k_point_ev": 2.396, "largest_force_left_ev_angstrom": 0.138, "structure_from_learned_potential": {"lattice_angstrom": [[9.567, 5.524, 0.0], [-9.567, 5.524, 0.0], [0.0, 0.0, 45.354]], "sites_fractional": [["Ga", 0.0036, 0.5112, 0.6177], ["Ga", 0.1752, 0.8498, 0.6192], ["Ga", 0.9984, 0.9993, 0.6181], ["Ga", 0.1681, 0.3383, 0.6099], ["Ga", 0.3341, 0.6741, 0.6197], ["Ga", 0.3303, 0.1752, 0.62], ["Ga", 0.5048, 0.5023, 0.6191], ["Ga", 0.6691, 0.8347, 0.6197], ["Ga", 0.5036, 0.0068, 0.6202], ["Ga", 0.6723, 0.334, 0.6185], ["Ga", 0.8367, 0.6691, 0.6186], ["Ga", 0.8357, 0.1672, 0.6184], ["N", 0.1715, 0.6772, 0.6045], ["N", 0.3411, 0.0134, 0.6045], ["N", 0.1635, 0.1689, 0.6033], ["N", 0.3369, 0.5061, 0.605], ["N", 0.5022, 0.8376, 0.6057], ["N", 0.5028, 0.3355, 0.6051], ["N", 0.6687, 0.6698, 0.6044], ["N", 0.8329, 0.0005, 0.6041], ["N", 0.6709, 0.168, 0.6041], ["N", 0.8351, 0.5029, 0.6035], ["N", 0.0035, 0.8362, 0.6042], ["N", 0.001, 0.3395, 0.6043], ["Ga", 0.1677, 0.6687, 0.5616], ["Ga", 0.3349, 0.0018, 0.5618], ["Ga", 0.1665, 0.1646, 0.5602], ["Ga", 0.3365, 0.5034, 0.5607], ["Ga", 0.501, 0.8347, 0.5622], ["Ga", 0.5004, 0.3331, 0.562], ["Ga", 0.6675, 0.6676, 0.5616], ["Ga", 0.8328, 0.9995, 0.5614], ["Ga", 0.6664, 0.1664, 0.5615], ["Ga", 0.8329, 0.5004, 0.5611], ["Ga", 0.0005, 0.833, 0.5615], ["Ga", 0.9977, 0.3338, 0.5604], ["N", 0.0, 0.5, 0.5473], ["N", 0.1667, 0.8333, 0.5473], ["N", 0.0, 0.0, 0.5473], ["N", 0.1667, 0.3333, 0.5473], ["N", 0.3333, 0.6667, 0.5473], ["N", 0.3333, 0.1667, 0.5473], ["N", 0.5, 0.5, 0.5473], ["N", 0.6667, 0.8333, 0.5473], ["N", 0.5, 0.0, 0.5473], ["N", 0.6667, 0.3333, 0.5473], ["N", 0.8333, 0.6667, 0.5473], ["N", 0.8333, 0.1667, 0.5473], ["Ga", 0.0, 0.5, 0.5041], ["Ga", 0.1667, 0.8333, 0.5041], ["Ga", 0.0, 0.0, 0.5041], ["Ga", 0.1667, 0.3333, 0.5041], ["Ga", 0.3333, 0.6667, 0.5041], ["Ga", 0.3333, 0.1667, 0.5041], ["Ga", 0.5, 0.5, 0.5041], ["Ga", 0.6667, 0.8333, 0.5041], ["Ga", 0.5, 0.0, 0.5041], ["Ga", 0.6667, 0.3333, 0.5041], ["Ga", 0.8333, 0.6667, 0.5041], ["Ga", 0.8333, 0.1667, 0.5041], ["N", 0.1667, 0.6667, 0.49], ["N", 0.3333, 1.0, 0.49], ["N", 0.1667, 0.1667, 0.49], ["N", 0.3333, 0.5, 0.49], ["N", 0.5, 0.8333, 0.49], ["N", 0.5, 0.3333, 0.49], ["N", 0.6667, 0.6667, 0.49], ["N", 0.8333, 1.0, 0.49], ["N", 0.6667, 0.1667, 0.49], ["N", 0.8333, 0.5, 0.49], ["N", 0.0, 0.8333, 0.49], ["N", 1.0, 0.3333, 0.49], ["Ga", 0.1667, 0.6667, 0.4468], ["Ga", 0.3333, 1.0, 0.4468], ["Ga", 0.1667, 0.1667, 0.4468], ["Ga", 0.3333, 0.5, 0.4468], ["Ga", 0.5, 0.8333, 0.4468], ["Ga", 0.5, 0.3333, 0.4468], ["Ga", 0.6667, 0.6667, 0.4468], ["Ga", 0.8333, 1.0, 0.4468], ["Ga", 0.6667, 0.1667, 0.4468], ["Ga", 0.8333, 0.5, 0.4468], ["Ga", 0.0, 0.8333, 0.4468], ["Ga", 1.0, 0.3333, 0.4468], ["N", 0.0, 0.5, 0.4327], ["N", 0.1667, 0.8333, 0.4327], ["N", 0.0, 0.0, 0.4327], ["N", 0.1667, 0.3333, 0.4327], ["N", 0.3333, 0.6667, 0.4327], ["N", 0.3333, 0.1667, 0.4327], ["N", 0.5, 0.5, 0.4327], ["N", 0.6667, 0.8333, 0.4327], ["N", 0.5, 0.0, 0.4327], ["N", 0.6667, 0.3333, 0.4327], ["N", 0.8333, 0.6667, 0.4327], ["N", 0.8333, 0.1667, 0.4327], ["Ga", 0.0, 0.5, 0.3896], ["Ga", 0.1667, 0.8333, 0.3896], ["Ga", 0.0, 0.0, 0.3896], ["Ga", 0.1667, 0.3333, 0.3896], ["Ga", 0.3333, 0.6667, 0.3896], ["Ga", 0.3333, 0.1667, 0.3896], ["Ga", 0.5, 0.5, 0.3896], ["Ga", 0.6667, 0.8333, 0.3896], ["Ga", 0.5, 0.0, 0.3896], ["Ga", 0.6667, 0.3333, 0.3896], ["Ga", 0.8333, 0.6667, 0.3896], ["Ga", 0.8333, 0.1667, 0.3896], ["N", 0.1667, 0.6667, 0.3755], ["N", 0.3333, 1.0, 0.3755], ["N", 0.1667, 0.1667, 0.3755], ["N", 0.3333, 0.5, 0.3755], ["N", 0.5, 0.8333, 0.3755], ["N", 0.5, 0.3333, 0.3755], ["N", 0.6667, 0.6667, 0.3755], ["N", 0.8333, 1.0, 0.3755], ["N", 0.6667, 0.1667, 0.3755], ["N", 0.8333, 0.5, 0.3755], ["N", 0.0, 0.8333, 0.3755], ["N", 1.0, 0.3333, 0.3755], ["H", 0.3333, 1.0, 0.353], ["H", 0.1667, 0.1667, 0.353], ["H", 0.3333, 0.5, 0.353], ["H", 0.5, 0.8333, 0.353], ["H", 0.6667, 0.6667, 0.353], ["H", 0.6667, 0.1667, 0.353], ["H", 0.8333, 0.5, 0.353], ["H", 0.0, 0.8333, 0.353], ["H", 1.0, 0.3333, 0.353], ["Ga", 0.9941, 0.4936, 0.9996], ["Ga", 0.1582, 0.8258, 0.001], ["Ga", 0.996, 0.9944, 0.001], ["Ga", 0.1648, 0.3295, 0.0003], ["Ga", 0.3262, 0.6624, 0.0016], ["Ga", 0.3291, 0.1608, 0.999], ["Ga", 0.4939, 0.4965, 0.9996], ["Ga", 0.6643, 0.8308, 0.0013], ["Ga", 0.4988, 0.0002, 0.0036], ["Ga", 0.6626, 0.3267, 0.9971], ["Ga", 0.8271, 0.6612, 0.9991], ["Ga", 0.8323, 0.166, 0.0], ["N", 0.1588, 0.6602, 0.0148], ["N", 0.3266, 0.9938, 0.0147], ["N", 0.1638, 0.1625, 0.0142], ["N", 0.3295, 0.4964, 0.0148], ["N", 0.4965, 0.8293, 0.0146], ["N", 0.4969, 0.3292, 0.0127], ["N", 0.6629, 0.6634, 0.014], ["N", 0.83, 0.9981, 0.0143], ["N", 0.6673, 0.1679, 0.015], ["N", 0.828, 0.4952, 0.013], ["N", 0.9926, 0.8262, 0.0145], ["N", 0.9985, 0.3308, 0.0141], ["Ga", 0.1653, 0.6656, 0.0575], ["Ga", 0.3319, 0.9995, 0.0575], ["Ga", 0.1668, 0.1664, 0.0571], ["Ga", 0.3331, 0.4992, 0.0574], ["Ga", 0.4997, 0.8325, 0.0577], ["Ga", 0.5001, 0.3326, 0.0563], ["Ga", 0.6665, 0.666, 0.0571], ["Ga", 0.8331, 0.0003, 0.0573], ["Ga", 0.6678, 0.1683, 0.0575], ["Ga", 0.8324, 0.4992, 0.0565], ["Ga", 0.9988, 0.8321, 0.0574], ["Ga", 0.0001, 0.3333, 0.0571], ["N", 0.0, 0.5, 0.0714], ["N", 0.1667, 0.8333, 0.0714], ["N", 0.0, 0.0, 0.0714], ["N", 0.1667, 0.3333, 0.0714], ["N", 0.3333, 0.6667, 0.0714], ["N", 0.3333, 0.1667, 0.0714], ["N", 0.5, 0.5, 0.0714], ["N", 0.6667, 0.8333, 0.0714], ["N", 0.5, 0.0, 0.0714], ["N", 0.6667, 0.3333, 0.0714], ["N", 0.8333, 0.6667, 0.0714], ["N", 0.8333, 0.1667, 0.0714], ["Ga", 0.0, 0.5, 0.1145], ["Ga", 0.1667, 0.8333, 0.1145], ["Ga", 0.0, 0.0, 0.1145], ["Ga", 0.1667, 0.3333, 0.1145], ["Ga", 0.3333, 0.6667, 0.1145], ["Ga", 0.3333, 0.1667, 0.1145], ["Ga", 0.5, 0.5, 0.1145], ["Ga", 0.6667, 0.8333, 0.1145], ["Ga", 0.5, 0.0, 0.1145], ["Ga", 0.6667, 0.3333, 0.1145], ["Ga", 0.8333, 0.6667, 0.1145], ["Ga", 0.8333, 0.1667, 0.1145], ["N", 0.1667, 0.6667, 0.1286], ["N", 0.3333, 1.0, 0.1286], ["N", 0.1667, 0.1667, 0.1286], ["N", 0.3333, 0.5, 0.1286], ["N", 0.5, 0.8333, 0.1286], ["N", 0.5, 0.3333, 0.1286], ["N", 0.6667, 0.6667, 0.1286], ["N", 0.8333, 1.0, 0.1286], ["N", 0.6667, 0.1667, 0.1286], ["N", 0.8333, 0.5, 0.1286], ["N", 0.0, 0.8333, 0.1286], ["N", 1.0, 0.3333, 0.1286], ["Ga", 0.1667, 0.6667, 0.1718], ["Ga", 0.3333, 1.0, 0.1718], ["Ga", 0.1667, 0.1667, 0.1718], ["Ga", 0.3333, 0.5, 0.1718], ["Ga", 0.5, 0.8333, 0.1718], ["Ga", 0.5, 0.3333, 0.1718], ["Ga", 0.6667, 0.6667, 0.1718], ["Ga", 0.8333, 1.0, 0.1718], ["Ga", 0.6667, 0.1667, 0.1718], ["Ga", 0.8333, 0.5, 0.1718], ["Ga", 0.0, 0.8333, 0.1718], ["Ga", 1.0, 0.3333, 0.1718], ["N", 0.0, 0.5, 0.1859], ["N", 0.1667, 0.8333, 0.1859], ["N", 0.0, 0.0, 0.1859], ["N", 0.1667, 0.3333, 0.1859], ["N", 0.3333, 0.6667, 0.1859], ["N", 0.3333, 0.1667, 0.1859], ["N", 0.5, 0.5, 0.1859], ["N", 0.6667, 0.8333, 0.1859], ["N", 0.5, 0.0, 0.1859], ["N", 0.6667, 0.3333, 0.1859], ["N", 0.8333, 0.6667, 0.1859], ["N", 0.8333, 0.1667, 0.1859], ["Ga", 0.0, 0.5, 0.2291], ["Ga", 0.1667, 0.8333, 0.2291], ["Ga", 0.0, 0.0, 0.2291], ["Ga", 0.1667, 0.3333, 0.2291], ["Ga", 0.3333, 0.6667, 0.2291], ["Ga", 0.3333, 0.1667, 0.2291], ["Ga", 0.5, 0.5, 0.2291], ["Ga", 0.6667, 0.8333, 0.2291], ["Ga", 0.5, 0.0, 0.2291], ["Ga", 0.6667, 0.3333, 0.2291], ["Ga", 0.8333, 0.6667, 0.2291], ["Ga", 0.8333, 0.1667, 0.2291], ["N", 0.1667, 0.6667, 0.2432], ["N", 0.3333, 1.0, 0.2432], ["N", 0.1667, 0.1667, 0.2432], ["N", 0.3333, 0.5, 0.2432], ["N", 0.5, 0.8333, 0.2432], ["N", 0.5, 0.3333, 0.2432], ["N", 0.6667, 0.6667, 0.2432], ["N", 0.8333, 1.0, 0.2432], ["N", 0.6667, 0.1667, 0.2432], ["N", 0.8333, 0.5, 0.2432], ["N", 0.0, 0.8333, 0.2432], ["N", 1.0, 0.3333, 0.2432], ["H", 0.3333, 1.0, 0.2657], ["H", 0.1667, 0.1667, 0.2657], ["H", 0.3333, 0.5, 0.2657], ["H", 0.5, 0.8333, 0.2657], ["H", 0.6667, 0.6667, 0.2657], ["H", 0.6667, 0.1667, 0.2657], ["H", 0.8333, 0.5, 0.2657], ["H", 0.0, 0.8333, 0.2657], ["H", 1.0, 0.3333, 0.2657], ["O", 0.8753, 0.9597, 0.8404], ["O", 0.4258, 0.2965, 0.8258], ["Lu", 0.3965, 0.1006, 0.6839], ["O", 0.4605, 0.872, 0.9135], ["Y", 0.3741, 0.8201, 0.7488], ["O", 0.9335, 0.7551, 0.8996], ["O", 0.8238, 0.1676, 0.9594], ["O", 0.3899, 0.5483, 0.7295], ["O", 0.522, 0.3051, 0.7112], ["O", 0.1458, 0.0891, 0.7884], ["O", 0.31, 0.1333, 0.9588], ["Lu", 0.4856, 0.1253, 0.8026], ["O", 0.0108, 0.2896, 0.8354], ["O", 0.1634, 0.3226, 0.9595], ["Y", 0.3841, 0.1961, 0.8689], ["Y", 0.1432, 0.4862, 0.8658], ["O", 0.5179, 0.767, 0.8476], ["Y", 0.1443, 0.1467, 0.9351], ["O", 0.2109, 0.8859, 0.6587], ["Lu", 0.3759, 0.5889, 0.7967], ["O", 0.297, 0.1892, 0.6592], ["O", 0.5071, 0.2889, 0.7719], ["Lu", 0.6364, 0.7491, 0.7487], ["O", 0.7393, 0.1748, 0.7177], ["O", 0.7397, 0.3873, 0.8347], ["O", 0.9695, 0.3102, 0.7654], ["Lu", 0.6814, 0.0088, 0.6854], ["O", 0.1526, 0.6452, 0.7262], ["O", 0.488, 0.3791, 0.8944], ["Lu", 0.6536, 0.0014, 0.9388], ["O", 0.8085, 0.9085, 0.7757], ["Lu", 0.6312, 0.4574, 0.806], ["Y", 0.6789, 0.8007, 0.8181], ["Lu", 0.1694, 0.7061, 0.6804], ["O", 0.8157, 0.6538, 0.9575], ["O", 0.2443, 0.0293, 0.9015], ["Y", 0.8893, 0.3633, 0.8066], ["Lu", 0.8313, 0.8274, 0.931], ["O", 0.3112, 0.4844, 0.8376], ["Y", 0.0534, 0.9401, 0.8738], ["O", 0.145, 0.8068, 0.9602], ["Lu", 0.4766, 0.669, 0.9355], ["O", 0.0365, 0.8125, 0.8364], ["O", 0.7259, 0.101, 0.8941], ["Lu", 0.9899, 0.6521, 0.9321], ["O", 0.6944, 0.6232, 0.8403], ["O", 0.1688, 0.1651, 0.8599], ["O", 0.6987, 0.3364, 0.6583], ["Lu", 0.8667, 0.8292, 0.6875], ["O", 0.8551, 0.1704, 0.6587], ["O", 0.9856, 0.4795, 0.9577], ["O", 0.8749, 0.0169, 0.7127], ["Y", 0.8302, 0.316, 0.926], ["Lu", 0.9257, 0.1416, 0.8716], ["Lu", 0.1626, 0.4856, 0.9344], ["O", 0.988, 0.9803, 0.9608], ["O", 0.4474, 0.0513, 0.8474], ["Lu", 0.1578, 0.4572, 0.7429], ["O", 0.7995, 0.474, 0.9047], ["O", 0.5096, 0.0191, 0.9636], ["O", 0.0721, 0.3504, 0.7024], ["Y", 0.0852, 0.1693, 0.6881], ["O", 0.4951, 0.5131, 0.9593], ["O", 0.1001, 0.6012, 0.901], ["Lu", 0.2055, 0.2679, 0.8175], ["O", 0.6695, 0.3294, 0.9562], ["Y", 0.532, 0.943, 0.8707], ["O", 0.9928, 0.9946, 0.6579], ["Lu", 0.9767, 0.9161, 0.8026], ["O", 0.6841, 0.1637, 0.7831], ["O", 0.6817, 0.6593, 0.7116], ["O", 0.0182, 0.528, 0.6579], ["Y", 0.8677, 0.5835, 0.8614], ["Lu", 0.1558, 0.7541, 0.808], ["Y", 0.484, 0.6528, 0.6862], ["O", 0.9524, 0.0179, 0.9046], ["O", 0.8268, 0.4712, 0.7126], ["Lu", 0.8268, 0.1061, 0.7525], ["O", 0.3284, 0.5446, 0.901], ["Lu", 0.6692, 0.4832, 0.683], ["O", 0.3275, 0.6748, 0.6607], ["Y", 0.1803, 0.9818, 0.7469], ["O", 0.6701, 0.8324, 0.661], ["O", 0.5795, 0.6019, 0.7847], ["Y", 0.3251, 0.9569, 0.9376], ["Y", 0.6789, 0.3046, 0.7437], ["O", 0.8116, 0.4837, 0.7753], ["O", 0.5098, 0.5061, 0.6593], ["O", 0.6639, 0.8362, 0.9588], ["Lu", 0.9582, 0.6349, 0.7418], ["O", 0.0208, 0.3211, 0.9008], ["O", 0.0139, 0.819, 0.7171], ["Y", 0.4951, 0.557, 0.8704], ["O", 0.5507, 0.844, 0.7186], ["O", 0.2683, 0.3905, 0.7762], ["Lu", 0.8861, 0.3493, 0.6839], ["O", 0.2218, 0.6332, 0.7807], ["O", 0.224, 0.1742, 0.7233], ["Lu", 0.3947, 0.354, 0.7424], ["O", 0.0361, 0.789, 0.7767], ["O", 0.6383, 0.6752, 0.9077], ["O", 0.3253, 0.9398, 0.7834], ["O", 0.5214, 0.0282, 0.6609], ["O", 0.8321, 0.6631, 0.6587], ["O", 0.0382, 0.5627, 0.8343], ["Lu", 0.6272, 0.4695, 0.9313], ["O", 0.31, 0.6517, 0.9614], ["O", 0.518, 0.8013, 0.7812], ["O", 0.335, 0.9612, 0.7205]]}, "structure_after_r2scan": {"lattice_angstrom": [[9.567, 5.524, 0.0], [-9.567, 5.524, 0.0], [0.0, 0.0, 45.354]], "sites_fractional": [["Ga", 0.0041, 0.512, 0.6184], ["Ga", 0.175, 0.8496, 0.619], ["Ga", 0.9981, 0.9987, 0.6182], ["Ga", 0.1684, 0.3387, 0.6103], ["Ga", 0.334, 0.6745, 0.6201], ["Ga", 0.3299, 0.1751, 0.6199], ["Ga", 0.5047, 0.5021, 0.6191], ["Ga", 0.6688, 0.8337, 0.6197], ["Ga", 0.5037, 0.0067, 0.6202], ["Ga", 0.6733, 0.3339, 0.6183], ["Ga", 0.8365, 0.6685, 0.6186], ["Ga", 0.8357, 0.1667, 0.6184], ["N", 0.1718, 0.6774, 0.6047], ["N", 0.3412, 0.0135, 0.6045], ["N", 0.1631, 0.1688, 0.6033], ["N", 0.3372, 0.507, 0.6052], ["N", 0.5022, 0.8375, 0.6058], ["N", 0.5031, 0.3355, 0.6051], ["N", 0.6686, 0.6692, 0.6044], ["N", 0.8328, 0.9999, 0.6041], ["N", 0.671, 0.1673, 0.604], ["N", 0.8364, 0.5033, 0.6035], ["N", 0.0034, 0.836, 0.6042], ["N", 0.0011, 0.3401, 0.6046], ["Ga", 0.1677, 0.6688, 0.5618], ["Ga", 0.3351, 0.0019, 0.5619], ["Ga", 0.1663, 0.1646, 0.5603], ["Ga", 0.3366, 0.5036, 0.561], ["Ga", 0.501, 0.8348, 0.5624], ["Ga", 0.5006, 0.3332, 0.5621], ["Ga", 0.6676, 0.6677, 0.5617], ["Ga", 0.8327, 0.9994, 0.5615], ["Ga", 0.6664, 0.1663, 0.5615], ["Ga", 0.8332, 0.5006, 0.5613], ["Ga", 0.0004, 0.8329, 0.5616], ["Ga", 0.9976, 0.334, 0.5607], ["N", 0.0, 0.5, 0.5473], ["N", 0.1667, 0.8333, 0.5473], ["N", 0.0, 0.0, 0.5473], ["N", 0.1667, 0.3333, 0.5473], ["N", 0.3333, 0.6667, 0.5473], ["N", 0.3333, 0.1667, 0.5473], ["N", 0.5, 0.5, 0.5473], ["N", 0.6667, 0.8333, 0.5473], ["N", 0.5, 0.0, 0.5473], ["N", 0.6667, 0.3333, 0.5473], ["N", 0.8333, 0.6667, 0.5473], ["N", 0.8333, 0.1667, 0.5473], ["Ga", 0.0, 0.5, 0.5041], ["Ga", 0.1667, 0.8333, 0.5041], ["Ga", 0.0, 0.0, 0.5041], ["Ga", 0.1667, 0.3333, 0.5041], ["Ga", 0.3333, 0.6667, 0.5041], ["Ga", 0.3333, 0.1667, 0.5041], ["Ga", 0.5, 0.5, 0.5041], ["Ga", 0.6667, 0.8333, 0.5041], ["Ga", 0.5, 0.0, 0.5041], ["Ga", 0.6667, 0.3333, 0.5041], ["Ga", 0.8333, 0.6667, 0.5041], ["Ga", 0.8333, 0.1667, 0.5041], ["N", 0.1667, 0.6667, 0.49], ["N", 0.3333, 1.0, 0.49], ["N", 0.1667, 0.1667, 0.49], ["N", 0.3333, 0.5, 0.49], ["N", 0.5, 0.8333, 0.49], ["N", 0.5, 0.3333, 0.49], ["N", 0.6667, 0.6667, 0.49], ["N", 0.8333, 1.0, 0.49], ["N", 0.6667, 0.1667, 0.49], ["N", 0.8333, 0.5, 0.49], ["N", 0.0, 0.8333, 0.49], ["N", 1.0, 0.3333, 0.49], ["Ga", 0.1667, 0.6667, 0.4468], ["Ga", 0.3333, 1.0, 0.4468], ["Ga", 0.1667, 0.1667, 0.4468], ["Ga", 0.3333, 0.5, 0.4468], ["Ga", 0.5, 0.8333, 0.4468], ["Ga", 0.5, 0.3333, 0.4468], ["Ga", 0.6667, 0.6667, 0.4468], ["Ga", 0.8333, 1.0, 0.4468], ["Ga", 0.6667, 0.1667, 0.4468], ["Ga", 0.8333, 0.5, 0.4468], ["Ga", 0.0, 0.8333, 0.4468], ["Ga", 1.0, 0.3333, 0.4468], ["N", 0.0, 0.5, 0.4327], ["N", 0.1667, 0.8333, 0.4327], ["N", 0.0, 0.0, 0.4327], ["N", 0.1667, 0.3333, 0.4327], ["N", 0.3333, 0.6667, 0.4327], ["N", 0.3333, 0.1667, 0.4327], ["N", 0.5, 0.5, 0.4327], ["N", 0.6667, 0.8333, 0.4327], ["N", 0.5, 0.0, 0.4327], ["N", 0.6667, 0.3333, 0.4327], ["N", 0.8333, 0.6667, 0.4327], ["N", 0.8333, 0.1667, 0.4327], ["Ga", 0.0, 0.5, 0.3896], ["Ga", 0.1667, 0.8333, 0.3896], ["Ga", 0.0, 0.0, 0.3896], ["Ga", 0.1667, 0.3333, 0.3896], ["Ga", 0.3333, 0.6667, 0.3896], ["Ga", 0.3333, 0.1667, 0.3896], ["Ga", 0.5, 0.5, 0.3896], ["Ga", 0.6667, 0.8333, 0.3896], ["Ga", 0.5, 0.0, 0.3896], ["Ga", 0.6667, 0.3333, 0.3896], ["Ga", 0.8333, 0.6667, 0.3896], ["Ga", 0.8333, 0.1667, 0.3896], ["N", 0.1667, 0.6667, 0.3755], ["N", 0.3333, 1.0, 0.3755], ["N", 0.1667, 0.1667, 0.3755], ["N", 0.3333, 0.5, 0.3755], ["N", 0.5, 0.8333, 0.3755], ["N", 0.5, 0.3333, 0.3755], ["N", 0.6667, 0.6667, 0.3755], ["N", 0.8333, 1.0, 0.3755], ["N", 0.6667, 0.1667, 0.3755], ["N", 0.8333, 0.5, 0.3755], ["N", 0.0, 0.8333, 0.3755], ["N", 1.0, 0.3333, 0.3755], ["H", 0.3333, 1.0, 0.353], ["H", 0.1667, 0.1667, 0.353], ["H", 0.3333, 0.5, 0.353], ["H", 0.5, 0.8333, 0.353], ["H", 0.6667, 0.6667, 0.353], ["H", 0.6667, 0.1667, 0.353], ["H", 0.8333, 0.5, 0.353], ["H", 0.0, 0.8333, 0.353], ["H", 1.0, 0.3333, 0.353], ["Ga", 0.9962, 0.4936, 0.9994], ["Ga", 0.1604, 0.8256, 0.001], ["Ga", 0.9978, 0.9942, 0.0011], ["Ga", 0.1666, 0.3285, 0.0002], ["Ga", 0.328, 0.6615, 0.0015], ["Ga", 0.3311, 0.1597, 0.9992], ["Ga", 0.4962, 0.4961, 0.9996], ["Ga", 0.6664, 0.8305, 0.0014], ["Ga", 0.5006, 0.9998, 0.0036], ["Ga", 0.6644, 0.3266, 0.9971], ["Ga", 0.8297, 0.6611, 0.999], ["Ga", 0.834, 0.1661, 0.0002], ["N", 0.1608, 0.6599, 0.0147], ["N", 0.3287, 0.9931, 0.0148], ["N", 0.1658, 0.1619, 0.0143], ["N", 0.3313, 0.4957, 0.0147], ["N", 0.4985, 0.8289, 0.0146], ["N", 0.4987, 0.3288, 0.0127], ["N", 0.6653, 0.6633, 0.0139], ["N", 0.8319, 0.9981, 0.0143], ["N", 0.6688, 0.1676, 0.015], ["N", 0.8301, 0.4949, 0.013], ["N", 0.9948, 0.8261, 0.0145], ["N", 0.0006, 0.331, 0.014], ["Ga", 0.1654, 0.6655, 0.0574], ["Ga", 0.3321, 0.9994, 0.0575], ["Ga", 0.167, 0.1664, 0.0571], ["Ga", 0.3332, 0.4991, 0.0573], ["Ga", 0.4999, 0.8324, 0.0576], ["Ga", 0.5002, 0.3326, 0.0562], ["Ga", 0.6668, 0.666, 0.057], ["Ga", 0.8333, 0.0003, 0.0573], ["Ga", 0.6679, 0.1684, 0.0575], ["Ga", 0.8327, 0.4992, 0.0564], ["Ga", 0.9989, 0.832, 0.0573], ["Ga", 0.0004, 0.3334, 0.057], ["N", 0.0, 0.5, 0.0714], ["N", 0.1667, 0.8333, 0.0714], ["N", 0.0, 0.0, 0.0714], ["N", 0.1667, 0.3333, 0.0714], ["N", 0.3333, 0.6667, 0.0714], ["N", 0.3333, 0.1667, 0.0714], ["N", 0.5, 0.5, 0.0714], ["N", 0.6667, 0.8333, 0.0714], ["N", 0.5, 0.0, 0.0714], ["N", 0.6667, 0.3333, 0.0714], ["N", 0.8333, 0.6667, 0.0714], ["N", 0.8333, 0.1667, 0.0714], ["Ga", 0.0, 0.5, 0.1145], ["Ga", 0.1667, 0.8333, 0.1145], ["Ga", 0.0, 0.0, 0.1145], ["Ga", 0.1667, 0.3333, 0.1145], ["Ga", 0.3333, 0.6667, 0.1145], ["Ga", 0.3333, 0.1667, 0.1145], ["Ga", 0.5, 0.5, 0.1145], ["Ga", 0.6667, 0.8333, 0.1145], ["Ga", 0.5, 0.0, 0.1145], ["Ga", 0.6667, 0.3333, 0.1145], ["Ga", 0.8333, 0.6667, 0.1145], ["Ga", 0.8333, 0.1667, 0.1145], ["N", 0.1667, 0.6667, 0.1286], ["N", 0.3333, 1.0, 0.1286], ["N", 0.1667, 0.1667, 0.1286], ["N", 0.3333, 0.5, 0.1286], ["N", 0.5, 0.8333, 0.1286], ["N", 0.5, 0.3333, 0.1286], ["N", 0.6667, 0.6667, 0.1286], ["N", 0.8333, 1.0, 0.1286], ["N", 0.6667, 0.1667, 0.1286], ["N", 0.8333, 0.5, 0.1286], ["N", 0.0, 0.8333, 0.1286], ["N", 1.0, 0.3333, 0.1286], ["Ga", 0.1667, 0.6667, 0.1718], ["Ga", 0.3333, 1.0, 0.1718], ["Ga", 0.1667, 0.1667, 0.1718], ["Ga", 0.3333, 0.5, 0.1718], ["Ga", 0.5, 0.8333, 0.1718], ["Ga", 0.5, 0.3333, 0.1718], ["Ga", 0.6667, 0.6667, 0.1718], ["Ga", 0.8333, 1.0, 0.1718], ["Ga", 0.6667, 0.1667, 0.1718], ["Ga", 0.8333, 0.5, 0.1718], ["Ga", 0.0, 0.8333, 0.1718], ["Ga", 1.0, 0.3333, 0.1718], ["N", 0.0, 0.5, 0.1859], ["N", 0.1667, 0.8333, 0.1859], ["N", 0.0, 0.0, 0.1859], ["N", 0.1667, 0.3333, 0.1859], ["N", 0.3333, 0.6667, 0.1859], ["N", 0.3333, 0.1667, 0.1859], ["N", 0.5, 0.5, 0.1859], ["N", 0.6667, 0.8333, 0.1859], ["N", 0.5, 0.0, 0.1859], ["N", 0.6667, 0.3333, 0.1859], ["N", 0.8333, 0.6667, 0.1859], ["N", 0.8333, 0.1667, 0.1859], ["Ga", 0.0, 0.5, 0.2291], ["Ga", 0.1667, 0.8333, 0.2291], ["Ga", 0.0, 0.0, 0.2291], ["Ga", 0.1667, 0.3333, 0.2291], ["Ga", 0.3333, 0.6667, 0.2291], ["Ga", 0.3333, 0.1667, 0.2291], ["Ga", 0.5, 0.5, 0.2291], ["Ga", 0.6667, 0.8333, 0.2291], ["Ga", 0.5, 0.0, 0.2291], ["Ga", 0.6667, 0.3333, 0.2291], ["Ga", 0.8333, 0.6667, 0.2291], ["Ga", 0.8333, 0.1667, 0.2291], ["N", 0.1667, 0.6667, 0.2432], ["N", 0.3333, 1.0, 0.2432], ["N", 0.1667, 0.1667, 0.2432], ["N", 0.3333, 0.5, 0.2432], ["N", 0.5, 0.8333, 0.2432], ["N", 0.5, 0.3333, 0.2432], ["N", 0.6667, 0.6667, 0.2432], ["N", 0.8333, 1.0, 0.2432], ["N", 0.6667, 0.1667, 0.2432], ["N", 0.8333, 0.5, 0.2432], ["N", 0.0, 0.8333, 0.2432], ["N", 1.0, 0.3333, 0.2432], ["H", 0.3333, 1.0, 0.2657], ["H", 0.1667, 0.1667, 0.2657], ["H", 0.3333, 0.5, 0.2657], ["H", 0.5, 0.8333, 0.2657], ["H", 0.6667, 0.6667, 0.2657], ["H", 0.6667, 0.1667, 0.2657], ["H", 0.8333, 0.5, 0.2657], ["H", 0.0, 0.8333, 0.2657], ["H", 1.0, 0.3333, 0.2657], ["O", 0.8773, 0.9584, 0.8403], ["O", 0.4254, 0.2865, 0.8252], ["Lu", 0.3884, 0.0913, 0.6835], ["O", 0.4662, 0.8706, 0.9132], ["Y", 0.3725, 0.8106, 0.7486], ["O", 0.9396, 0.7567, 0.8994], ["O", 0.8261, 0.1683, 0.9596], ["O", 0.3857, 0.5435, 0.7296], ["O", 0.5184, 0.2969, 0.7106], ["O", 0.1504, 0.0823, 0.7891], ["O", 0.3123, 0.1288, 0.9591], ["Lu", 0.4796, 0.1193, 0.8021], ["O", 0.0162, 0.2895, 0.8353], ["O", 0.1655, 0.3186, 0.9595], ["Y", 0.3887, 0.1944, 0.869], ["Y", 0.1492, 0.4878, 0.8654], ["O", 0.524, 0.7672, 0.8491], ["Y", 0.1495, 0.1437, 0.9352], ["O", 0.2117, 0.8878, 0.6585], ["Lu", 0.3766, 0.5806, 0.7959], ["O", 0.294, 0.1862, 0.659], ["O", 0.5031, 0.2831, 0.7712], ["Lu", 0.6398, 0.7473, 0.7487], ["O", 0.7384, 0.1708, 0.7176], ["O", 0.7405, 0.3847, 0.8349], ["O", 0.9655, 0.3049, 0.7655], ["Lu", 0.6798, 0.0051, 0.6853], ["O", 0.1468, 0.6371, 0.7268], ["O", 0.501, 0.3801, 0.8935], ["Lu", 0.6576, 0.0005, 0.9389], ["O", 0.8098, 0.9067, 0.7758], ["Lu", 0.6304, 0.4516, 0.8057], ["Y", 0.679, 0.7985, 0.8182], ["Lu", 0.1715, 0.7113, 0.6815], ["O", 0.8225, 0.6543, 0.9573], ["O", 0.2488, 0.0303, 0.9017], ["Y", 0.89, 0.3607, 0.807], ["Lu", 0.8368, 0.8274, 0.9308], ["O", 0.3177, 0.4826, 0.8375], ["Y", 0.0584, 0.9408, 0.8734], ["O", 0.1488, 0.8066, 0.9602], ["Lu", 0.4816, 0.6689, 0.9352], ["O", 0.0359, 0.808, 0.8364], ["O", 0.7302, 0.1031, 0.894], ["Lu", 0.9979, 0.6527, 0.9313], ["O", 0.6956, 0.621, 0.8397], ["O", 0.1735, 0.1669, 0.8608], ["O", 0.7035, 0.337, 0.6579], ["Lu", 0.8635, 0.8247, 0.6875], ["O", 0.8552, 0.1676, 0.6588], ["O", 0.9898, 0.4796, 0.9575], ["O", 0.8719, 0.0103, 0.7128], ["Y", 0.8319, 0.3148, 0.9259], ["Lu", 0.93, 0.1417, 0.8716], ["Lu", 0.1661, 0.4823, 0.934], ["O", 0.9919, 0.9799, 0.961], ["O", 0.4445, 0.044, 0.8471], ["Lu", 0.1547, 0.451, 0.7431], ["O", 0.8089, 0.4774, 0.9048], ["O", 0.5112, 0.0151, 0.9636], ["O", 0.0708, 0.3443, 0.7026], ["Y", 0.0831, 0.1637, 0.688], ["O", 0.5005, 0.5124, 0.9593], ["O", 0.1166, 0.6093, 0.901], ["Lu", 0.208, 0.2629, 0.8176], ["O", 0.6718, 0.3295, 0.9562], ["Y", 0.537, 0.9441, 0.8707], ["O", 0.99, 0.9892, 0.6579], ["Lu", 0.9767, 0.9118, 0.8026], ["O", 0.6793, 0.1571, 0.7829], ["O", 0.6788, 0.6535, 0.7114], ["O", 0.0212, 0.5303, 0.6586], ["Y", 0.8684, 0.5833, 0.8609], ["Lu", 0.1565, 0.7506, 0.8078], ["Y", 0.4813, 0.6493, 0.6864], ["O", 0.9571, 0.018, 0.9045], ["O", 0.8219, 0.4646, 0.7126], ["Lu", 0.8234, 0.1017, 0.7526], ["O", 0.3327, 0.5392, 0.9012], ["Lu", 0.6656, 0.4775, 0.6828], ["O", 0.3283, 0.6774, 0.6612], ["Y", 0.1782, 0.9724, 0.7465], ["O", 0.6684, 0.8285, 0.6611], ["O", 0.5824, 0.5988, 0.7845], ["Y", 0.3284, 0.9537, 0.9372], ["Y", 0.6754, 0.2979, 0.7435], ["O", 0.8075, 0.4762, 0.7754], ["O", 0.5056, 0.502, 0.6595], ["O", 0.6685, 0.836, 0.9589], ["Lu", 0.954, 0.6276, 0.7417], ["O", 0.0222, 0.3242, 0.9002], ["O", 0.0117, 0.8114, 0.7166], ["Y", 0.5002, 0.5562, 0.8705], ["O", 0.5518, 0.8409, 0.7187], ["O", 0.2653, 0.3813, 0.7758], ["Lu", 0.8873, 0.3479, 0.6838], ["O", 0.2209, 0.6265, 0.781], ["O", 0.2212, 0.1632, 0.7229], ["Lu", 0.3906, 0.3459, 0.7414], ["O", 0.0339, 0.7822, 0.7767], ["O", 0.6436, 0.6736, 0.9079], ["O", 0.3237, 0.9336, 0.7822], ["O", 0.5206, 0.0262, 0.6609], ["O", 0.8284, 0.6591, 0.6586], ["O", 0.0376, 0.5598, 0.8344], ["Lu", 0.6344, 0.4717, 0.9311], ["O", 0.3139, 0.6489, 0.9613], ["O", 0.5176, 0.7958, 0.7811], ["O", 0.3271, 0.9445, 0.719]]}, "definitions": "The barrier for holes is the channel's valence edge less the insulator's, and that for electrons is the insulator's conduction edge less the channel's. By our own rule, the glass's valence edge passes over one filled level for every 20 anions, which in oxides usually puts it 0.2 to 0.7 eV under the highest, and with nitrogen can put it further. Its conduction edge passes over up to as many empty levels that are spread over fewer than ten atoms.", "notes_on_the_results": {"caveats": ["Half or more of this design's stacks partly crystallised, so its mean barriers aren't those of a wholly amorphous insulator."]}, "run_times": ["r²SCAN and HSE06 on the channel's crystal (4 atoms): 11 s on 16 vCPUs (Intel Xeon).", "melt, quench and vibrations of the glass with PET-MAD, 6 runs (100 atoms): 1,246 to 2,812 s each on 4 vCPUs (AMD EPYC).", "r²SCAN relaxation of the glass in the DFT code, 6 runs (100 atoms): 221 to 1,727 s each on 16 vCPUs (AMD EPYC, Intel Xeon).", "levels of the glass in the DFT code, once with HSE06 and twice with dielectric-dependent PBE0, 6 runs (100 atoms): 574 to 1,264 s each on 16 vCPUs (Intel Xeon).", "melt and quench of the insulator on the channel with PET-MAD, 10 runs (277 atoms): 1,015 to 1,578 s each on 16 vCPUs (AMD EPYC).", "r²SCAN relaxation of the stack in the DFT code, 10 runs (367 atoms): 372 to 1,141 s each on 16 vCPUs (Intel Xeon)."]}